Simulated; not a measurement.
{"material": "amorphous Si₀.₆Zr₀.₄O₂ on GaAs", "family": "amorphous insulators on silicon, germanium and other cubic channels", "design": {"channel": "GaAs", "host": "Si", "guest": "Zr", "share": 0.4, "nitrogen": 0}, "what": "one cell of amorphous Si₀.₆Zr₀.₄O₂", "formula": "Zr14O70Si21", "method": "Quenched from the melt with the learned potential PET-MAD, which also gave the vibrations, and relaxed with its cell in r²SCAN (our DFT code). The gap with vibrations is from one snapshot, so its difference from the gap at rest is noisy. A gap is at Γ. It passes over one filled level for every 20 anions, and up to as many empty ones that are spread over fewer than ten atoms. The optical permittivity is from r²SCAN in VASP.", "check_against_measurements": {"summary": "This method failed its check, against internal photoemission from one group on 12 channels and photoemission from seven groups on silicon. Between channels, a change in the insulator's conduction edge over the channel's valence edge was 0.68 eV off (root mean square), where 0.5 was allowed and predicting no change gives 0.70. A change of insulator was 0.69 eV off for electrons, against 0.64, and 0.87 for holes, against 0.92. Without silica, both were about twice as far off as predicting no change. Against internal photoemission, the conduction edges of insulators other than silica lay 0.5 eV too low on silicon, on average, and 0.5 eV too high on germanium. Barriers for holes were 0.7 eV too high on average, and Al₂O₃'s and HfO₂'s on silicon 0.9 to 2.3 eV too high. Nine of the alloy channels weren't compared, SiGe among them. The channel's gap, which the barrier for electrons subtracts, is unchecked, as are the density, the permittivity and the bonds.", "properties": {}}, "caveats": ["By our own rule, a cell is partly crystallised if its cations' strongest Bragg peak is over half a perfect crystal's. Glassy ones have 0.15 to 0.4 of it, and some lie between.", "The hybrid's gaps of these glasses can miss those of real films by about 2 eV either way. Silica's is 9.9 eV against a measured 8.9 (Afanas'ev and Stesmans, 2000)."], "quench_ps": 13.8, "partly_crystallised": false, "density_g_cm3": 3.154, "optical_permittivity_zz": 2.789, "gap_ev": {"r2scan": 4.556, "hse06": 5.691, "dielectric_dependent_pbe0": 7.543, "dielectric_dependent_pbe0_with_vibrations": 7.607}, "cations": {"Si": {"anions_around": 4.0, "median_bond_angstrom": 1.618}, "Zr": {"anions_around": 5.643, "median_bond_angstrom": 2.061}}, "largest_force_left_ev_angstrom": 0.048, "structure_from_learned_potential": {"lattice_angstrom": [[11.611, 0.0, 0.0], [0.0, 11.611, 0.0], [0.0, 0.0, 11.611]], "sites_fractional": [["O", 0.472, 0.8733, 0.7456], ["O", 0.6366, 0.7446, 0.636], ["O", 0.0358, 0.8745, 0.8398], ["O", 0.5805, 0.4909, 0.246], ["O", 0.7036, 0.9373, 0.9867], ["O", 0.6592, 0.1166, 0.8296], ["O", 0.7002, 0.9074, 0.7665], ["Zr", 0.3664, 0.8245, 0.1279], ["Zr", 0.0894, 0.9646, 0.2309], ["O", 0.4653, 0.2681, 0.6523], ["Si", 0.7335, 0.4858, 0.8257], ["O", 0.3787, 0.5316, 0.0533], ["O", 0.3237, 0.9331, 0.5781], ["Zr", 0.7978, 0.8707, 0.3395], ["Zr", 0.1899, 0.5474, 0.4692], ["O", 0.7024, 0.737, 0.4075], ["Si", 0.5978, 0.8687, 0.6806], ["O", 0.1066, 0.1788, 0.5602], ["O", 0.0805, 0.807, 0.6292], ["O", 0.4698, 0.9482, 0.3832], ["Si", 0.8784, 0.5792, 0.0384], ["Si", 0.7282, 0.9993, 0.865], ["Si", 0.6349, 0.9203, 0.1049], ["O", 0.947, 0.6979, 0.0205], ["O", 0.1915, 0.4201, 0.125], ["O", 0.3132, 0.5407, 0.2769], ["Si", 0.0394, 0.6963, 0.2993], ["O", 0.8649, 0.024, 0.875], ["O", 0.8254, 0.5268, 0.9247], ["O", 0.0354, 0.2846, 0.0247], ["Si", 0.5485, 0.3728, 0.1832], ["O", 0.4071, 0.3526, 0.1882], ["O", 0.0839, 0.7291, 0.4315], ["O", 0.4637, 0.7106, 0.2214], ["Zr", 0.1926, 0.502, 0.7732], ["O", 0.942, 0.3306, 0.2842], ["Si", 0.9817, 0.0076, 0.8044], ["O", 0.2685, 0.2125, 0.9444], ["O", 0.9353, 0.127, 0.3875], ["Si", 0.0813, 0.4128, 0.0379], ["O", 0.5834, 0.3988, 0.0518], ["O", 0.6208, 0.2618, 0.2276], ["O", 0.3484, 0.5272, 0.5366], ["Zr", 0.1297, 0.1453, 0.0014], ["Si", 0.695, 0.1689, 0.1533], ["Si", 0.3214, 0.4594, 0.1573], ["Si", 0.4531, 0.2491, 0.5159], ["O", 0.5333, 0.1491, 0.4622], ["O", 0.2198, 0.3276, 0.6858], ["O", 0.8976, 0.6714, 0.5611], ["Zr", 0.6652, 0.6354, 0.2729], ["O", 0.6891, 0.8193, 0.1897], ["Si", 0.5726, 0.0155, 0.4527], ["Zr", 0.7262, 0.6178, 0.5675], ["O", 0.9024, 0.6985, 0.292], ["O", 0.693, 0.2059, 0.02], ["O", 0.3467, 0.444, 0.8211], ["O", 0.1132, 0.9591, 0.0524], ["O", 0.2807, 0.9286, 0.2314], ["O", 0.924, 0.8812, 0.4771], ["O", 0.074, 0.0984, 0.8504], ["O", 0.104, 0.7701, 0.2], ["Zr", 0.3097, 0.9038, 0.4143], ["Si", 0.9422, 0.1926, 0.2641], ["O", 0.2583, 0.758, 0.0199], ["O", 0.9286, 0.9274, 0.2405], ["O", 0.481, 0.3682, 0.446], ["O", 0.6967, 0.9958, 0.3926], ["O", 0.3539, 0.0745, 0.7565], ["O", 0.2484, 0.8729, 0.7746], ["Si", 0.9872, 0.7678, 0.5315], ["Zr", 0.0172, 0.047, 0.5108], ["O", 0.0677, 0.557, 0.3138], ["O", 0.8281, 0.1629, 0.1908], ["O", 0.9606, 0.0144, 0.6699], ["O", 0.5028, 0.6029, 0.4057], ["O", 0.5842, 0.9641, 0.5808], ["O", 0.1428, 0.9761, 0.4046], ["Zr", 0.9005, 0.4943, 0.2811], ["O", 0.1047, 0.466, 0.9121], ["O", 0.141, 0.6833, 0.8279], ["Si", 0.6455, 0.2408, 0.8937], ["O", 0.7686, 0.5269, 0.3819], ["Zr", 0.0932, 0.7885, 0.0046], ["O", 0.5084, 0.2813, 0.8827], ["O", 0.0586, 0.1377, 0.198], ["O", 0.9758, 0.4899, 0.0969], ["O", 0.503, 0.8945, 0.0661], ["O", 0.6092, 0.5454, 0.8564], ["Si", 0.3978, 0.6439, 0.3239], ["Si", 0.3543, 0.9429, 0.714], ["Zr", 0.4842, 0.4626, 0.931], ["Si", 0.2004, 0.2788, 0.552], ["O", 0.587, 0.5122, 0.5847], ["Si", 0.1308, 0.8025, 0.7573], ["O", 0.7816, 0.5275, 0.7047], ["O", 0.1323, 0.5606, 0.6241], ["O", 0.7892, 0.5701, 0.1493], ["O", 0.309, 0.7267, 0.3924], ["O", 0.3158, 0.2193, 0.4974], ["Si", 0.4809, 0.4965, 0.502], ["O", 0.6374, 0.0434, 0.1705], ["Zr", 0.3577, 0.243, 0.7867], ["O", 0.7198, 0.3451, 0.8383], ["O", 0.1596, 0.3822, 0.4674]]}, "structure_after_r2scan": {"lattice_angstrom": [[11.494, 0.276, -0.065], [0.276, 11.575, 0.231], [-0.065, 0.231, 11.832]], "sites_fractional": [["O", 0.4778, 0.8646, 0.7439], ["O", 0.6494, 0.74, 0.642], ["O", 0.0475, 0.8652, 0.8401], ["O", 0.5868, 0.492, 0.2404], ["O", 0.6965, 0.932, 0.988], ["O", 0.6693, 0.1178, 0.8325], ["O", 0.7021, 0.904, 0.7713], ["Zr", 0.3584, 0.8323, 0.1218], ["Zr", 0.0849, 0.9702, 0.2389], ["O", 0.4725, 0.267, 0.6567], ["Si", 0.7308, 0.4867, 0.8275], ["O", 0.3741, 0.5438, 0.0444], ["O", 0.3312, 0.9316, 0.5744], ["Zr", 0.7966, 0.8669, 0.3405], ["Zr", 0.1847, 0.5343, 0.4706], ["O", 0.696, 0.7364, 0.4077], ["Si", 0.605, 0.8636, 0.6834], ["O", 0.116, 0.162, 0.5624], ["O", 0.083, 0.8074, 0.6291], ["O", 0.4738, 0.9617, 0.3836], ["Si", 0.8683, 0.5884, 0.0376], ["Si", 0.7298, 0.9914, 0.868], ["Si", 0.6307, 0.9225, 0.1065], ["O", 0.936, 0.7061, 0.0168], ["O", 0.1903, 0.433, 0.1165], ["O", 0.307, 0.5546, 0.2652], ["Si", 0.0395, 0.6958, 0.3044], ["O", 0.8692, 0.0008, 0.882], ["O", 0.8098, 0.5375, 0.9297], ["O", 0.0388, 0.2903, 0.0269], ["Si", 0.5495, 0.3795, 0.1792], ["O", 0.4072, 0.3659, 0.1868], ["O", 0.0845, 0.7202, 0.4348], ["O", 0.4602, 0.7162, 0.2186], ["Zr", 0.1842, 0.4959, 0.7683], ["O", 0.9406, 0.3345, 0.2831], ["Si", 0.9831, 0.0003, 0.8054], ["O", 0.2687, 0.1975, 0.9392], ["O", 0.9364, 0.1309, 0.3928], ["Si", 0.0782, 0.42, 0.0334], ["O", 0.582, 0.4043, 0.0487], ["O", 0.6158, 0.2594, 0.2231], ["O", 0.3467, 0.5286, 0.5358], ["Zr", 0.1256, 0.1452, 0.9958], ["Si", 0.6958, 0.1684, 0.1542], ["Si", 0.3182, 0.4743, 0.1499], ["Si", 0.4601, 0.248, 0.5235], ["O", 0.5477, 0.153, 0.4707], ["O", 0.223, 0.3139, 0.6835], ["O", 0.9006, 0.6709, 0.564], ["Zr", 0.6566, 0.6407, 0.2749], ["O", 0.6835, 0.8179, 0.1932], ["Si", 0.5779, 0.0173, 0.4558], ["Zr", 0.7325, 0.6134, 0.5678], ["O", 0.9009, 0.7025, 0.2969], ["O", 0.6965, 0.2024, 0.0217], ["O", 0.3389, 0.4301, 0.8241], ["O", 0.0992, 0.9685, 0.0596], ["O", 0.2771, 0.9309, 0.2298], ["O", 0.9249, 0.8802, 0.477], ["O", 0.0663, 0.0956, 0.8507], ["O", 0.1011, 0.7713, 0.2057], ["Zr", 0.3165, 0.9097, 0.4132], ["Si", 0.9409, 0.1969, 0.2692], ["O", 0.2431, 0.7707, 0.0169], ["O", 0.9244, 0.9311, 0.2439], ["O", 0.4812, 0.3684, 0.4516], ["O", 0.7015, 0.9966, 0.3951], ["O", 0.3616, 0.0713, 0.7495], ["O", 0.2521, 0.8766, 0.7673], ["Si", 0.9912, 0.7643, 0.5346], ["Zr", 0.016, 0.0413, 0.516], ["O", 0.0687, 0.5548, 0.3141], ["O", 0.8285, 0.1671, 0.1963], ["O", 0.9567, 0.0128, 0.6736], ["O", 0.4984, 0.597, 0.3973], ["O", 0.5895, 0.9583, 0.5809], ["O", 0.1418, 0.9715, 0.4068], ["Zr", 0.9001, 0.4998, 0.2784], ["O", 0.0933, 0.4698, 0.906], ["O", 0.1718, 0.6681, 0.8002], ["Si", 0.6516, 0.24, 0.8958], ["O", 0.7716, 0.5287, 0.3811], ["Zr", 0.0771, 0.8037, 0.0203], ["O", 0.5123, 0.2813, 0.8852], ["O", 0.058, 0.1419, 0.2056], ["O", 0.9709, 0.4954, 0.0937], ["O", 0.4948, 0.9081, 0.0717], ["O", 0.5985, 0.5421, 0.8435], ["Si", 0.3914, 0.6488, 0.3186], ["Si", 0.3596, 0.9411, 0.7082], ["Zr", 0.4776, 0.4642, 0.9264], ["Si", 0.2048, 0.2644, 0.5552], ["O", 0.5897, 0.5151, 0.5795], ["Si", 0.1435, 0.7974, 0.754], ["O", 0.7863, 0.5218, 0.709], ["O", 0.1169, 0.543, 0.6156], ["O", 0.7854, 0.5837, 0.1509], ["O", 0.3109, 0.7364, 0.389], ["O", 0.3259, 0.2099, 0.5042], ["Si", 0.4813, 0.4964, 0.5013], ["O", 0.6444, 0.0414, 0.171], ["Zr", 0.3641, 0.2378, 0.7877], ["O", 0.7265, 0.345, 0.8455], ["O", 0.1613, 0.3693, 0.467]]}, "run_times": ["r²SCAN and HSE06 on the channel's crystal in our DFT code (8 atoms): 46 s on 16 vCPUs (Intel Xeon).", "melt, quench and vibrations of the glass with PET-MAD, 6 runs (105 atoms): 914 to 1,838 s each on 4 vCPUs (AMD EPYC, Intel Xeon).", "r²SCAN relaxation of the glass in our DFT code, 6 runs (105 atoms): 167 to 313 s each on 16 vCPUs (AMD EPYC).", "levels of the glass in our DFT code, once with HSE06 and twice with dielectric-dependent PBE0, 6 runs (105 atoms): 193 to 270 s each on 16 vCPUs (AMD EPYC).", "melt and quench of the insulator on the channel with PET-MAD, 10 runs (235 atoms): 821 to 1,258 s each on 16 vCPUs (AMD EPYC).", "r²SCAN relaxation of the stack in our DFT code, 10 runs (235 atoms): 200 to 615 s each on 16 vCPUs (AMD EPYC, Intel Xeon)."]}